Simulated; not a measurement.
{"formula": "KBi2Cl7", "space_group": "P-1", "property": "orbital make-up of the electronic states", "method": {"name": "r²SCAN+rVV10, with Löwdin's projections of the states", "program": "our DFT code", "known_error": "In our tests on 61 crystals, our DFT code and VASP agreed within 0.05 eV on a centre and 1 point on a share nine times in ten, but another choice of orbitals often changes a share by 10 to 60% of itself, and typically moves a centre by 0.1 eV, or by 0.3 for an early metal's d and 0.7 for a metal's p."}, "notes": ["Our DFT code projects the states on free atoms' orbitals, made orthogonal by Löwdin's method, and our own script averages over energy, so counts and shares are approximate.", "A shell's centre is the mean energy of the middle 80% of its filled states, over all its element's atoms, and its marks are the means around their 10% and 90% points. Its count includes its share of the bonds, so a formally empty shell has one too.", "Energies are from the valence-band top, and states are counted down to −17 eV. A shell may have gaps between its marks, so its centre is a mean and needn't be a level. Weight in a distant band can pull a mark far out, and the centre too.", "The shares of the highest filled and the lowest empty state are means over any states that are degenerate with them. Those within 0.3 eV can differ, since a flatter band nearby can outweigh that state.", "The rest of the states lies in shells that aren't named, such as most elements' outer s, or in no orbital, as between the atoms. Most metals' empty p shells aren't projected on, so their neighbours' counts and shares take in part of that weight.", "These states are calculated without spin–orbit coupling, which would split Bi 6p.", "The remaining notes are on the crystal's structure and ground state.", "Without spin–orbit coupling, the gap in r²SCAN+rVV10 of a compound of Pb, Bi or Po can be far wider than the real one, as it is in PbTe and Bi₂Te₃.", "With spin–orbit coupling a gap in r²SCAN+rVV10 is usually too narrow, so it needn't be nearer the real one than the gap without."], "caution": "The crystal's structure or ground state is in some doubt; see the notes after the results.", "values": {"filled_shells": {"K 3p": {"electrons_per_atom": 6.0, "centre_eV": -11.41, "lower_mark_eV": -11.4, "upper_mark_eV": -11.4}, "Bi 6s": {"electrons_per_atom": 2.0, "centre_eV": -8.68, "lower_mark_eV": -12.6, "upper_mark_eV": -1.9}, "Bi 6p": {"electrons_per_atom": 1.8, "centre_eV": null, "lower_mark_eV": null, "upper_mark_eV": -1.9}, "Cl 3p": {"electrons_per_atom": 5.5, "centre_eV": -1.42, "lower_mark_eV": -3.2, "upper_mark_eV": -0.3}}, "shares_within_0.3_eV_of_the_valence_band_top_percent": {"Cl 3p": 89, "Bi 6s": 9, "Bi 6p": 1, "the rest": 1}, "shares_within_0.3_eV_of_the_conduction_band_bottom_percent": {"Bi 6p": 68, "Cl 3p": 19, "Bi 6s": 1, "the rest": 12}, "shares_of_the_highest_filled_state_percent": {"Cl 3p": 90, "Bi 6s": 9, "Bi 6p": 1}, "shares_of_the_lowest_empty_state_percent": {"Bi 6p": 68, "Cl 3p": 18, "Bi 6s": 1, "the rest": 13}}, "structure": {"cell": {"a": 6.851, "b": 8.684, "c": 10.635, "alpha": 75.3, "beta": 72.26, "gamma": 72.84}, "sites": [["K", "2i", 0.0665, 0.1724, 0.1324], ["Bi", "2i", 0.3164, 0.6305, 0.164], ["Bi", "2i", 0.4211, 0.2529, 0.532], ["Cl", "2i", 0.091, 0.2501, 0.8021], ["Cl", "2i", 0.1721, 0.3471, 0.3639], ["Cl", "2i", 0.2561, 0.485, 0.9886], ["Cl", "2i", 0.2744, 0.8538, 0.3241], ["Cl", "2i", 0.3015, 0.9474, 0.6236], ["Cl", "2i", 0.3469, 0.8739, 0.9711], ["Cl", "2i", 0.3539, 0.5475, 0.6484]], "relaxed_in": "r²SCAN+rVV10", "starting_structure": "a guess, made by putting other elements into another crystal's structure, and relaxing or resizing it with learned potentials"}, "ground_state": {"method": "r²SCAN+rVV10", "program": "our DFT code", "energy_above_hull_meV_per_atom": 1, "magnetic_order": "none"}, "notes_on_the_results": {"notes": ["Part of Bi 6p lies far down, among the s bands, which pull its lower mark down to −13.9 eV, and can pull its centre too, which comes out at −4.31 eV, so neither is given as a value.", "The highest energy at which K 3p holds most of the states is −11.34 eV, and the next band begins 1.70 eV above that.", "The remaining notes are on the crystal's structure and ground state.", "Learned potentials relaxed some other structures of this formula and put them higher, and DFT didn't calculate them, so one may still be lower."]}, "run_times": {"this_property": ["Our DFT code, r²SCAN+rVV10 single point with density of states (20 atoms, 36 k-points, 378-point k-mesh for the density of states): 2.5 min on 16 vCPUs (Intel Xeon)."]}}